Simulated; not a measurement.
{"property": "hyperfine couplings of a paramagnetic defect, as ESR and ENDOR would see them", "host": "monoclinic ZrO₂", "formula": "ZrO2", "defect": "Pd on a site of Zr", "symbol": "Pd_Zr", "charge": 2, "spin_S": "1", "method": "Every coupling is calculated by DFT, and not measured, in the plane-wave PAW program VASP 6.6.1 (a patched build), with the tensors as in Szász, Hornos, Marsman and Gali (Phys. Rev. B 88, 075202). Each is under its method's name: the screened hybrid HSE06; DD-PBE0, an unscreened hybrid with a share of 1/ε∞ = 0.206 of exact exchange (with ε∞ from r²SCAN in our DFT code); the meta-GGA r²SCAN; or the GGA PBEsol. With less exact exchange a trapped carrier tends to spread further. The cell has 144 sites, on r²SCAN's lattice from our DFT code, with the Γ point alone, a cutoff of 400 eV and the PAW files O, Pd_sv_GW and Zr_sv_GW. The starting structure and the spin came from an earlier search over sites, shapes and spins, in r²SCAN and HSE06 in our DFT code. HSE06 relaxed it at that spin, aiming at forces under 0.05 eV/Å. Each method was then made self-consistent at that one structure and spin, from HSE06's orbitals. The contact term includes VASP's perturbative term for the core's polarisation at O and Pd, which VASP finds with a GGA's potential in every method. It leaves out the frozen core's polarisation at Zr. No quadrupole coupling is given for Pd, as the field gradient there depends too much on the PAW file or on spin–orbit coupling. No zero-field splitting is given, since this method can't give one for spins on heavier atoms or on separate anions. The calculation is scalar-relativistic, with no spin–orbit coupling, and so has no g shift and no orbital term. It has no vibrations either. Nuclear spins, moments and abundances are from EasySpin's table, after Stone (IAEA INDC(NDS)-0658 and 0650).", "lab_check": "For transition-metal guests' own nuclei, the method missed its check against 28 measured couplings: HSE06's median error in a coupling's size was 39%, with 8 within 30%. DD-PBE0's was 39%, r²SCAN's 51% and PBEsol's 48%. Even the 16 d³ and d⁵ ions of V to Fe, which have little orbital moment, were all too small in size in HSE06, by 30 to 57%. The 5 d⁷ and d⁸ ions of Co, Ni and Cu, whose orbital term is left out, were all too large, by 15 to 216%. For nuclei other than transition-metal guests' own, the method passed its check against 73 measured couplings of 45 centres: HSE06's median error in a coupling's size was 7%, with 65 within 30%. DD-PBE0's was 7%, r²SCAN's 10% and PBEsol's 19%. HSE06's median error in 16 measured quadrupole couplings' sizes was 8%, and 58 of 71 centres had the point group of their source's model. Signs weren't checked, and many of the measured values were read from abstracts or from others' tables. Another 8 measured centres have no finished calculation.", "known_error": "In tests in HSE06 on a few centres, the largest coupling of the atom with the most spin changed by up to 7% in a cell twice as large (5 centres, in SiC, AlN, Si₃N₄ and HfO₂), by up to 3% with a higher cutoff and finer grids (9 centres), and by under 1% when relaxed further (10). In the first two of those tests, weaker couplings changed by up to 11% and 6%. All of those were at the Γ point. For five more centres in smaller cells of InGaZnO₄, In₂O₃ and ZnO, three of them at a mean-value point, the higher cutoff and finer grids changed none by over 4%. In narrower gaps the spin reaches further, and the errors are larger: for Se⁺ in Si, in PBEsol, 512 sites on a mesh changed the nearest Si's coupling by about 20%, and a weaker one by over a factor of two. Each PAW file was tested on a few small radicals or free ions, against all-electron X2C in PySCF in the same functional, with the coupling's operator by our own code. Each isotope below has VASP's error in a for the worst test with s-like spin, and for the worst with pure p or d spin, whose a comes from polarisation alone, where there was such a test. Those errors are percentages of the all-electron HSE06 value, and a positive one lies on the side away from zero. With p or d spin, much of r²SCAN's and PBEsol's difference from HSE06 in a is this error in the core's treatment, so b and the atoms' spins compare the functionals more fairly. The field gradients weren't tested in that way. Quadrupole couplings of B, Zn, Ga, Ge and In may be somewhat off. Searching 47 defects again, with three times the random moves, found a state that was over 0.1 eV lower at 5 of their 154 stable charges (3%), all in oxides.", "definitions": "Couplings are for H = S·A·I, with the state's whole spin S, and include the sign of the isotope's magnetic moment. The isotropic part a is the contact term. The axial part b is half of the dipolar principal value of largest size, so an axial tensor has a + 2b along its axis and a − b across it. At g = 2, 28.0 MHz splits a line by 1 mT. Vzz is the electric field gradient's principal value of largest size, and η is |Vxx − Vyy|/|Vzz|. In the methods other than HSE06, b and Vzz are from the principal values whose axes lie nearest to HSE06's. An atom's spin is the net spin, in electrons, of all the space that is nearer to it than to any other atom, so a vacancy's is shared among its neighbours. The parts by angular momentum are those within its PAW sphere, which misses much of a diffuse orbital and can take in some of a neighbour's. Places are in Å from the defect's middle. They and the axes are in the Cartesian frame of the primitive cell below. A small v is a vacancy.", "notes": ["The search met a lower state, at this charge or another, in which the host had rearranged further or another defect had formed. That state wasn't taken as a start.", "Spin lies in the d shell of Pd. Except in high-spin d⁵ and octahedral d³, the missing orbital term can change its couplings by up to a factor of three, or even their sign.", "A small a of Zr is rough, and wasn't used in finding the point group. The couplings were calculated with VASP's fine grid doubled. "], "structure_in_HSE06": {"in_words": "One Pd lies 0.33 Å from a 7-fold site of Zr, with 6 O at 1.94 to 2.10 Å.", "atoms_as_element_x_y_z_spin": ["Pd 0.00 0.00 0.00 0.06", "O -0.73 -0.83 -1.60 0.00", "O -1.69 0.97 -0.05 0.00", "O 1.04 1.37 -0.96 -0.01", "O -0.97 -1.43 0.99 0.89", "O 1.56 -1.21 -0.58 0.03", "O 0.77 1.10 1.62 0.05", "O 1.37 -1.38 2.14 0.81"]}, "spin_on_all_atoms_by_element": {"HSE06": {"O": 2.0, "Pd": 0.06, "Zr": -0.06}, "DD-PBE0": {"O": 1.98, "Pd": 0.07, "Zr": -0.06}, "r²SCAN": {"O": 1.94, "Pd": 0.12, "Zr": -0.06}, "PBEsol": {"O": 1.88, "Pd": 0.17, "Zr": -0.05}}, "isotopes": {"¹⁰⁵Pd": {"I": "5/2", "γ/2π_MHz/T": -1.959, "Q_barn": 0.66, "natural_abundance_percent": 22.33, "tests_on_radicals": {"with pure d spin": {"all_electron_a_in_HSE06_MHz": 134, "VASP's_error_percent": {"HSE06": 2, "r²SCAN": 11, "PBEsol": 0}}}}, "¹⁷O": {"I": "5/2", "γ/2π_MHz/T": -5.774, "Q_barn": -0.0256, "natural_abundance_percent": 0.038, "tests_on_radicals": {"with s-like spin": {"all_electron_a_in_HSE06_MHz": -275, "VASP's_error_percent": {"HSE06": 3, "r²SCAN": 15, "PBEsol": 6}}, "with pure p spin": {"all_electron_a_in_HSE06_MHz": -58.8, "VASP's_error_percent": {"HSE06": 5, "r²SCAN": 69, "PBEsol": 19}}, "VASP's_error_in_b_in_HSE06_percent": 2}}, "⁹¹Zr": {"I": "5/2", "γ/2π_MHz/T": -3.975, "Q_barn": -0.176, "natural_abundance_percent": 11.22, "tests_on_radicals": {"with pure d spin": {"all_electron_a_in_HSE06_MHz": 241, "VASP's_error_percent": {"HSE06": 16, "r²SCAN": 58}}, "with s-like spin": {"all_electron_a_in_HSE06_MHz": -255, "VASP's_error_percent": {"HSE06": -12, "r²SCAN": -9, "PBEsol": -10}}, "VASP's_error_in_b_in_HSE06_percent": 0}}}, "about_the_shells": "No symmetry was imposed on the runs. The approximate point group has those of the crystal's operations that keep the nearby atoms within 0.07 Å (0.2 Å in a flexible network, if its bonds match), and the main spins and their couplings within 15%, in HSE06 or on a mesh if one was run. Spins and tensors are averaged over it, since the supercell and its k-point often have less symmetry than the defect. Where they split like nuclei by more than that, the group found is too low. A shell is the nuclei of one element that lie about as far from the defect's middle and whose principal values match within about 5% of the largest, by symmetry or by chance. Its values are their mean, and its place, neighbours and axis are those of one of them. Only the defect's own atoms, those with the most spin and the most strongly coupled are given, and none that lies nearly as close to the defect's image in the next cell. The values are for one frozen structure, whose spin can be gathered on fewer atoms than ESR finds. A real centre that hops or tunnels between like distortions shows their average, and one on another of the host's sites may differ.", "approximate_point_group": "C1", "shells": [{"nucleus": "¹⁰⁵Pd", "count": 1, "role": "the defect's own", "place_Å": "0.00 0.00 0.00", "from_the_nearest_atom_with_the_most_spin_Å": 1.99, "neighbours": "6 O at 1.94 to 2.10 Å", "spin_on_each_atom": {"HSE06": 0.06, "DD-PBE0": 0.073, "r²SCAN": 0.118, "PBEsol": 0.173}, "spin_in_its_sphere_in_HSE06": {"s": -0.001, "p": -0.004, "d": 0.065}, "isotropic_a_MHz": {"HSE06": 11.8, "DD-PBE0": 11.6, "r²SCAN": 11.1, "PBEsol": 10.2}, "core's_part_of_a_in_HSE06_MHz": 1.43, "axial_b_MHz": {"HSE06": 2.07, "DD-PBE0": 2.46, "r²SCAN": 3.57, "PBEsol": 5.56}, "principal_values_in_HSE06_MHz": [15.9, 10.3, 9.21], "axis_of_b_in_HSE06": "0.78 0.12 0.62"}, {"nucleus": "¹⁷O", "count": 1, "role": "the one with the most spin in HSE06", "place_Å": "-0.97 -1.43 0.99", "neighbours": "1 Pd at 1.99 Å and 2 Zr at 2.33 to 2.45 Å", "spin_on_each_atom": {"HSE06": 0.887, "DD-PBE0": 0.861, "r²SCAN": 0.772, "PBEsol": 0.622}, "spin_in_its_sphere_in_HSE06": {"s": 0.014, "p": 0.721}, "isotropic_a_MHz": {"HSE06": -31.3, "DD-PBE0": -28.4, "r²SCAN": -49.6, "PBEsol": -13.4}, "core's_part_of_a_in_HSE06_MHz": 58.0, "axial_b_MHz": {"HSE06": -62.1, "DD-PBE0": -60.2, "r²SCAN": -52.9, "PBEsol": -35.5}, "principal_values_in_HSE06_MHz": [-155, 32.7, 28.9], "axis_of_b_in_HSE06": "-0.48 0.67 0.56", "quadrupole_coupling_eQVzz/h_MHz": {"HSE06": -12.0, "DD-PBE0": -11.4, "r²SCAN": -9.09, "PBEsol": -3.99}, "η_in_HSE06": 0.79}, {"nucleus": "¹⁷O", "count": 1, "place_Å": "1.37 -1.38 2.14", "from_the_nearest_atom_with_the_most_spin_Å": 2.61, "neighbours": "3 Zr at 2.17 to 2.25 Å", "spin_on_each_atom": {"HSE06": 0.812, "DD-PBE0": 0.788, "r²SCAN": 0.727, "PBEsol": 0.573}, "spin_in_its_sphere_in_HSE06": {"s": 0.012, "p": 0.665}, "isotropic_a_MHz": {"HSE06": -24.2, "DD-PBE0": -22.1, "r²SCAN": -45.1, "PBEsol": -11.9}, "core's_part_of_a_in_HSE06_MHz": 52.9, "axial_b_MHz": {"HSE06": -61.7, "DD-PBE0": -60.2, "r²SCAN": -56.1, "PBEsol": -43.3}, "principal_values_in_HSE06_MHz": [-148, 37.8, 37.2], "axis_of_b_in_HSE06": "0.50 -0.53 0.69", "quadrupole_coupling_eQVzz/h_MHz": {"HSE06": -13.6, "DD-PBE0": -13.1, "r²SCAN": -11.8, "PBEsol": -8.36}, "η_in_HSE06": 0.03}, {"nucleus": "¹⁷O", "count": 1, "place_Å": "0.77 1.10 1.62", "from_the_nearest_atom_with_the_most_spin_Å": 3.13, "neighbours": "1 Pd at 2.10 Å and 3 Zr at 2.20 to 2.53 Å", "spin_on_each_atom": {"HSE06": 0.054, "DD-PBE0": 0.058, "r²SCAN": 0.064, "PBEsol": 0.069}, "spin_in_its_sphere_in_HSE06": {"s": 0.002, "p": 0.049}, "isotropic_a_MHz": {"HSE06": -6.18, "DD-PBE0": -5.84, "r²SCAN": -6.89, "PBEsol": -3.98}, "core's_part_of_a_in_HSE06_MHz": 4.01, "axial_b_MHz": {"HSE06": -4.65, "DD-PBE0": -4.9, "r²SCAN": -5.18, "PBEsol": -5.11}, "principal_values_in_HSE06_MHz": [-15.5, -1.92, -1.13], "axis_of_b_in_HSE06": "-0.14 0.98 -0.14", "quadrupole_coupling_eQVzz/h_MHz": {"HSE06": -5.54, "DD-PBE0": -5.48, "r²SCAN": -5.3, "PBEsol": -5.13}, "η_in_HSE06": 0.28}, {"nucleus": "¹⁷O", "count": 1, "place_Å": "3.02 -3.43 2.60", "from_the_nearest_atom_with_the_most_spin_Å": 4.75, "neighbours": "3 Zr at 2.06 to 2.14 Å", "spin_on_each_atom": {"HSE06": 0.064, "DD-PBE0": 0.07, "r²SCAN": 0.082, "PBEsol": 0.096}, "spin_in_its_sphere_in_HSE06": {"s": 0.002, "p": 0.057}, "isotropic_a_MHz": {"HSE06": -4.44, "DD-PBE0": -4.19, "r²SCAN": -6.24, "PBEsol": -3.0}, "core's_part_of_a_in_HSE06_MHz": 4.65, "axial_b_MHz": {"HSE06": -5.5, "DD-PBE0": -5.97, "r²SCAN": -6.7, "PBEsol": -7.29}, "principal_values_in_HSE06_MHz": [-15.4, 1.19, 0.95], "axis_of_b_in_HSE06": "-0.64 0.76 0.06", "quadrupole_coupling_eQVzz/h_MHz": {"HSE06": -0.54, "DD-PBE0": -0.63, "r²SCAN": -0.82, "PBEsol": -1.01}, "η_in_HSE06": 0.96}, {"nucleus": "¹⁷O", "count": 1, "place_Å": "-1.57 -0.85 3.58", "from_the_nearest_atom_with_the_most_spin_Å": 2.72, "neighbours": "3 Zr at 2.03 to 2.22 Å", "spin_on_each_atom": {"HSE06": 0.058, "DD-PBE0": 0.065, "r²SCAN": 0.081, "PBEsol": 0.095}, "spin_in_its_sphere_in_HSE06": {"s": 0.002, "p": 0.053}, "isotropic_a_MHz": {"HSE06": -5.43, "DD-PBE0": -5.21, "r²SCAN": -7.29, "PBEsol": -3.39}, "core's_part_of_a_in_HSE06_MHz": 4.33, "axial_b_MHz": {"HSE06": -4.8, "DD-PBE0": -5.26, "r²SCAN": -6.35, "PBEsol": -6.85}, "principal_values_in_HSE06_MHz": [-15.0, -0.99, -0.26], "axis_of_b_in_HSE06": "-0.24 -0.12 0.96", "quadrupole_coupling_eQVzz/h_MHz": {"HSE06": -1.39, "DD-PBE0": -1.47, "r²SCAN": -1.62, "PBEsol": -1.64}, "η_in_HSE06": 0.77}, {"nucleus": "⁹¹Zr", "count": 1, "place_Å": "-0.39 -2.40 3.02", "from_the_nearest_atom_with_the_most_spin_Å": 2.33, "neighbours": "7 O at 2.03 to 2.33 Å", "spin_on_each_atom": {"HSE06": -0.021, "DD-PBE0": -0.021, "r²SCAN": -0.022, "PBEsol": -0.018}, "spin_in_its_sphere_in_HSE06": {"s": -0.004, "p": -0.001, "d": -0.015}, "isotropic_a_MHz": {"HSE06": 8.71, "DD-PBE0": 8.19, "r²SCAN": 8.15, "PBEsol": 7.04}, "axial_b_MHz": {"HSE06": -0.43, "DD-PBE0": -0.43, "r²SCAN": -0.47, "PBEsol": -0.43}, "principal_values_in_HSE06_MHz": [9.47, 8.82, 7.84], "axis_of_b_in_HSE06": "0.75 -0.49 -0.44", "quadrupole_coupling_eQVzz/h_MHz": {"HSE06": -48.3, "DD-PBE0": -48.2, "r²SCAN": -47.2, "PBEsol": -47.2}, "η_in_HSE06": 0.25}, {"nucleus": "¹⁷O", "count": 1, "place_Å": "0.73 -1.30 4.60", "from_the_nearest_atom_with_the_most_spin_Å": 3.99, "neighbours": "4 Zr at 2.16 to 2.33 Å", "spin_on_each_atom": {"HSE06": 0.025, "DD-PBE0": 0.027, "r²SCAN": 0.031, "PBEsol": 0.034}, "spin_in_its_sphere_in_HSE06": {"s": 0.001, "p": 0.024}, "isotropic_a_MHz": {"HSE06": -3.19, "DD-PBE0": -3.07, "r²SCAN": -3.68, "PBEsol": -2.25}, "core's_part_of_a_in_HSE06_MHz": 1.9, "axial_b_MHz": {"HSE06": -2.49, "DD-PBE0": -2.62, "r²SCAN": -2.9, "PBEsol": -2.85}, "principal_values_in_HSE06_MHz": [-8.18, -0.8, -0.59], "axis_of_b_in_HSE06": "-0.45 0.26 0.85", "quadrupole_coupling_eQVzz/h_MHz": {"HSE06": -0.82, "DD-PBE0": -0.82, "r²SCAN": -0.83, "PBEsol": -0.76}, "η_in_HSE06": 0.81}], "agreement_between_methods": {"about": "Each is against HSE06. The overlap is 1 − Σ|s − s′|/Σ(|s| + |s′|) over all atoms, and is 1 where their spins are the same. The counts and the mean are over the shells above that have a principal value of 5 MHz or more in HSE06, and the mean is of the changes' sizes, in the principal value whose axis lies nearest to that of HSE06's largest. DD-PBE0 has nearly HSE06's share of exact exchange in this host, so their agreement is little test.", "DD-PBE0": {"overlap_of_the_atoms'_spins": 0.98, "shells_with_the_same_sign_of_a": "8 of 8", "same_strongest_shell": true, "mean_change_in_the_largest_principal_value_percent": 4}, "r²SCAN": {"overlap_of_the_atoms'_spins": 0.9, "shells_with_the_same_sign_of_a": "8 of 8", "same_strongest_shell": false, "mean_change_in_the_largest_principal_value_percent": 14}, "PBEsol": {"overlap_of_the_atoms'_spins": 0.76, "shells_with_the_same_sign_of_a": "8 of 8", "same_strongest_shell": false, "mean_change_in_the_largest_principal_value_percent": 21}}, "host_crystal": {"space_group": "P2_1/c", "primitive_cell_Å": ["5.1534 0.0000 -0.0098", "0.0000 5.2249 0.0000", "-0.8617 0.0000 5.2606"], "supercell_matrix": [[-1, -2, -1], [1, -2, 1], [-2, 1, 1]], "nearest_image_Å": 12.5}, "run_times": ["a rough start in PBEsol or PBEsol+U, an HSE06 relaxation, and the couplings in HSE06 and then in the three other methods, in VASP (144 atoms): 6,938 s on 16 vCPUs (Intel Xeon)."]}